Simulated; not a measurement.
{"step": "CH3OH* + Cl* → CH3O* + HCl*", "face": "Rh(111)", "about": "Part of a network of reactions for the thermal atomic layer deposition of Rh on itself. The slab was cut from the crystal at rev-vdW-DF2's lattice (a = 3.811 Å), and is 6.6 Å thick, with its lowest 50% of atoms held. In rev-vdW-DF2's tests of this slab with Cl, CO and an adatom, a finer k-mesh than the energies' moved an energy of adsorption by up to 0.01 eV (0.6%), a wider cell (where the site was the same) by 0.04 eV (2.1%), and more held layers by 0.06 eV (3.0%), where the percentages are of those energies' mean size. The clean slab has no moment in rev-vdW-DF2, but r²SCAN+rVV10 has a magnetic state that is 3 meV an atom lower, which isn't used.", "method": "Plane-wave PAW DFT in our DFT code. rev-vdW-DF2 made the structures and vibrations, from starts that learned potentials proposed, and r²SCAN+rVV10, optB88-vdW and RPBE are single points on those structures. optB88-vdW is close kin to rev-vdW-DF2, so their agreement shows little, and RPBE has no dispersion, so it binds large fragments too weakly. A star marks what is adsorbed. Each fragment is alone in its cell on a clean face, where a film that grows is crowded and rough. Energies are electronic, with no zero-point energy unless they say so. The slab is Rh64, with its lowest 32 atoms held, in a cell of 1.01 nm² by 25 Å, with a dipole correction. Its k-mesh is 2×2 shifted for structures and 3×3 shifted for energies, which are extrapolated from a Gaussian smearing of 0.2 eV. Each energy had a search for lower electronic states. rev-vdW-DF2's also tested for a magnet, and the other methods have spin only where it found one. Wavenumbers are with the slab held still, so by the reduced mass the stretch of a bond to one of its atoms is too low, by up to about half where that atom is much the lighter. Reactants and products are each at their lowest found, and apart, from runs that aren't among those timed here. Atoms count as bonded within 1.22 times the sum of their covalent radii plus 0.1 Å, and hollows of different stacking aren't told apart.", "search": "The learned potential PET-MAD began 36 scans and 80 guesses with the bonds half made, and refined the lowest. Another learned potential climbed from 32 copies of the lowest tops. DFT tried 2 of the lowest paths, and a lower one may exist. Moves between sites and conformers are taken to be faster than the step. One calculator jumped between all these structures, which is the likely cause of any warning on its trajectory's energy.", "known_errors": ["Against 15 barriers of small molecules on Ru, Rh, Ir and NiAl, derived from measurements (three are those of functionals that match molecular beams, one of them RPBE), the mean absolute error was 0.41 eV (46% of the mean size) in rev-vdW-DF2, 0.50 (55%) in r²SCAN+rVV10, 0.35 (39%) in optB88-vdW and 0.16 (18%) in RPBE. On average rev-vdW-DF2 put the 7 from the gas 0.56 eV (77%) too low, the 5 splittings on the surface 0.29 eV (31%) too low and the 3 recombinations 0.28 eV (22%) too high. In rev-vdW-DF2, 29 differences between them of over 0.2 eV (0.87 on average) were 58% off, and 86% had the right sign. So rev-vdW-DF2 missed our pass mark (0.2 eV and 25%, with differences under 50% off and 85% right in sign). RPBE met it. Trends between faces are barely tested. No measured case had a halogen, a precursor or a large ligand, or was on Mo or a silicide.", "A random 162 steps were searched again on PET-MAD alone, about three times as hard and from another seed. In rev-vdW-DF2 its top was over 0.1 eV lower (about 14% of a typical barrier) in 24, and that much higher in 11. Only 10 of the lower ones were converged saddles that lead to the products, and those were at most 0.5 eV lower.", "As a test of the program alone, VASP made r²SCAN+rVV10 single points on the same structures for 1099 steps of smaller fragments without spin. Its barriers differed from our DFT code's by a mean 0.004 eV (0.6% of their mean size), and by at most 0.03."], "outcome": "On the lowest proposed path DFT couldn't converge this step's saddle, so the barrier is only an estimate, which may be too high or too low. The top is no stationary point: DFT relaxed it with its reacting coordinates held where PET-MAD's path was highest, and with springs on any other bond within the adsorbate that was about to part. ", "reaction_energy_eV": {"rev-vdW-DF2": 1.32, "r²SCAN+rVV10": 1.44, "optB88-vdW": 1.28, "RPBE": 1.33, "range": "0.16 eV, 12% of their mean size (0.16 eV without RPBE)", "signs": "agree"}, "in_rev-vdW-DF2": {"apart": {"CH3OH*": "O to 1 Rh", "Cl*": "Cl to 3 Rh", "CH3O*": "O to 3 Rh", "HCl*": "Cl to 1 Rh"}, "at_the_top": {"bonds_to_the_slab_Å": {"O5–Rh(s)": [2.03], "Cl7–Rh(s)": [2.53]}, "own_bonds_Å": {"C1–H2": 1.1, "C1–H3": 1.13, "C1–H4": 1.11, "C1–O5": 1.42, "H6–Cl7": 1.3}, "bader_charge_e": -0.38, "bader_charges_e": {"C1": 0.49, "H2": 0.03, "H3": -0.01, "H4": 0.01, "O5": -0.96, "H6": 0.33, "Cl7": -0.26}, "work_function_eV": {"clean": 5.43, "with_it": 4.77}, "d_band_centre_of_the_bonded_atoms_when_clean_eV": -1.77, "largest_move_of_a_slab_atom_Å": 0.07, "wavenumbers_cm-1": "156i 54i 31 83 121 139 202 219 241 378 398 963 1084 1102 1366 1390 1408 2622 2678 2893 2948", "structure_Å": "C1 0.00 0.00 2.67; H2 0.08 -0.49 3.65; H3 1.01 -0.08 2.18; H4 -0.22 1.08 2.80; O5 -1.00 -0.66 1.90; H6 -3.02 -0.19 2.77; Cl7 -4.26 0.16 2.60; Rh(s) -1.45 0.07 0.06; Rh(s) -4.19 0.08 0.07"}}, "run_times": ["a search for a fragment's poses with the learned potential PET-MAD (70 atoms): 238 s on 16 vCPUs (AMD EPYC).", "a search for a step's saddles with the learned potential PET-MAD (71 atoms): 3,471 s on 16 vCPUs (AMD EPYC).", "rev-vdW-DF2 search for a saddle and its ends in our DFT code, with the learned potential PET-MAD choosing the steps, 2 runs (71 atoms): 843 to 4,472 s each on 16 vCPUs (AMD EPYC).", "rev-vdW-DF2 relaxation of a slab in our DFT code (64 atoms): 27 s on 16 vCPUs (AMD EPYC).", "rev-vdW-DF2 single point on a slab in our DFT code, with a search for lower electronic states, 3 runs (64 to 71 atoms): 18 to 464 s each on 16 vCPUs (AMD EPYC).", "r²SCAN+rVV10 single point on a slab in our DFT code, with a search for lower electronic states, 2 runs (64 to 71 atoms): 101 to 241 s each on 16 vCPUs (AMD EPYC).", "optB88-vdW single point on a slab in our DFT code, with a search for lower electronic states, 2 runs (64 to 71 atoms): 40 to 103 s each on 16 vCPUs (AMD EPYC).", "RPBE single point on a slab in our DFT code, with a search for lower electronic states, 2 runs (64 to 71 atoms): 29 to 81 s each on 16 vCPUs (AMD EPYC).", "searches for saddles and their ends with a learned potential, and not DFT (71 atoms): 33 s on one shared H100.", "rev-vdW-DF2 force constants of an adsorbate by finite differences in our DFT code, 2 runs (71 atoms): 308 to 419 s each on 16 vCPUs (AMD EPYC)."]}